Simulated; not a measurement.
{"film": "amorphous In–Ga–Zn oxide (In:Ga:Zn = 1:2:1)", "defect": "one added H", "method": "Plane-wave PAW DFT in our DFT code, at the one k-point (¼, ¼, ¼) and at the film's own fixed lattice. r²SCAN found the structures, with the middle of a smooth cutoff at 330 eV in the searches and then at 540 eV. HSE06, DD-PBE0 and HISS are single points at those structures, at 510 eV. DD-PBE0 has 1/ε∞ = 0.287 of exact exchange, by the film's calculated ε∞, and HISS is a double range-separated hybrid. An even number of electrons was relaxed without spin, and then tested for a lower magnetic state in r²SCAN, but in the hybrids only at saddles with a narrow gap. \"HSE06, relaxed\" is no single point, but has each structure converged again in HSE06. At each charge DFT relaxed starting structures about the site, and for a full shell that stayed there a learned potential proposed more. The lowest form at the site was taken, which needn't be the lowest in the cell. Where hops were searched, it then settled, step by step, into any lower minimum that it reaches with its electrons kept, either over less than 0.2 eV or, if that minimum is no hop away, by a way no higher than its lowest hop. Values are for the settled form unless they say otherwise. H was searched throughout one sphere, of radius 3.5 Å about an O, so its forms lie at different places. At +1 it's a hydroxyl. At −1 it was searched as H⁻ on metal, and separately as a hydroxyl beside two electrons that metals trap within 4.2 Å of the H, and a level takes the lower of those in each method unless it says otherwise. That second search mostly began by drawing two metals together as the O between them made way. It had no learned potential, hops or settling, so how fast its form arises is unknown, and charge 0 wasn't started from it. A formation energy has the Fermi level at the conduction edge, counts O from ½O₂ and H from ½H₂ at rest, and has Kumagai and Oba's correction for a charge's images. A level (q/q′) is the Fermi level at which those charges tie. Levels are counted from the same method's conduction edge in the perfect cell, with its atoms at rest, so a negative one is in the gap and a positive one in the band. A hop moves an O or H by over 1.5 Å to another site, or changes what an H is bonded to. It keeps any trapped electrons at every minimum and saddle on its way, and in r²SCAN has a barrier back of at least 0.15 eV. Its barrier is r²SCAN's highest saddle over the start, with no zero-point energy or correction for images. Where it has several, those within 0.1 eV of that one were tested too, and some lower ones, as where its prefactor is large. Its rate adds the waiting time over any of them that lengthens the wait by a quarter or more in some method. An untested one may still be the slowest. A rate is along that one way, and counts no time in any minimum but the start. A hop's end may fall further. A single hop may be undone, so these aren't the activation energies of diffusion. Rates are from harmonic transition-state theory with quantum modes and no thermal expansion, times Skodje and Truhlar's tunnelling factor for a parabolic barrier. A prefactor is one saddle's rate divided by exp(−barrier/kT), so it includes the zero-point energy, which the barrier leaves out. Every method's rate has r²SCAN's prefactor, in which any other mode within 15 cm⁻¹ of zero counts as 15. A site that has no such form, as one that traps nothing, has no value. A hop is a site's lowest of its sort in r²SCAN, even where the defect would sooner ionise. A site has no value where none of that sort was converged, and may have none where its search suggests a lower one, so those that have one needn't be typical. Nor has it one in a method in which the hop is shallow, with a filled level at its start or a counted saddle over the conduction edge or within 0.3 eV of it. Two sites of a cell that give the same values, as where they lead to one form, count once. Each quantity is over the sites that have it in all the methods shown, and a method that lacks over a fifth of its sites isn't shown. Sites are grouped by the metals about the vacant site, the hydroxyl's O or the hydride, and for a level about the O that was taken out.", "film's_making": "The film is modelled by 8 cubic, periodic and stoichiometric cells of 171 atoms, with no surface and no hydrogen of their own. A learned potential cooled each from a melt, at 10 K/ps from 1,900 to 700 K, at no pressure. r²SCAN relaxed the cells to zero pressure, though a cube keeps a shear stress of about 1 GPa, and aged them: it put a vacancy (neutral, and +2) or a proton at each O, or a hydride beside each metal atom, relaxed, undid that and relaxed again, and kept any form that was over 0.04 eV lower with no O–O or metal–metal bond. A wider search can still find lower ones. A sputtered or ALD film isn't made so, and its structure may differ.", "known_errors": {"levels": "At 34 sites r²SCAN's search was repeated with twice the effort and another seed. Of their 60 forms, 49 kept their energy within 0.05 eV. Seven came out lower, by up to 0.4 eV (about 30% of r²SCAN's gap), and four higher, by up to 0.75. Forms in five compositions were relaxed again in cells eight times as large, in r²SCAN at the lower cutoff and with no new search. Some bare vacancies then gave their electrons to the band, and fell by 0.4 to 1.5 eV (30% of r²SCAN's gap or more), so the small cell can hold forms that a film wouldn't. They were all three neutral ones whose filled level lay within 0.3 eV of the conduction edge, three of 13 from there to 0.7, and seven of nine at +1 within 0.6, but none of 13 deeper forms. With electrons kept at the defect, 39 levels moved by 0.05 eV (root mean square; 4% of that gap), and 81 formation energies by 0.06, but 20 others, in which more than five atoms move over 0.5 Å, by 0.18 (15%). At the same structures, 16 r²SCAN levels differed in VASP by 0.04 eV, and 40 formation energies by 0.07 (root mean squares; 3 and 5% of the gap). From each method's conduction edge, 29 levels lay on average 0.57 eV higher in r²SCAN than in the RPA with G₀W₀'s edge, and 0.40 higher in HSE06 (19 and 14% of G₀W₀'s gap). DD-PBE0's and HISS's differed from the RPA's by 2 and 5% of it (root mean squares), though their gaps are 17% wider. Those tests were made before the hydroxyl was searched at −1. With about twice the starts its energy stayed within 0.05 eV at 17 of 24 sites, fell at six, by up to 0.3 eV (about 25% of r²SCAN's gap), and rose at one, by 0.4. A site then also starts from the whole cell's other minima, which lowered about one in eight, by a median of 0.3 eV and up to 1.2. Others may be missed by as much. In cells eight times as large, 20 forms with two electrons trapped beside one H were relaxed again too. Five of the nine whose filled level lay over r²SCAN's conduction edge or within 0.3 eV of it gave them to the band, but none of 11 deeper ones. With their electrons kept, their levels moved by 0.05 eV (root mean square; 3% of r²SCAN's gap). With the hydroxyl, 13 r²SCAN levels differed in VASP by 0.02 eV (2% of the gap), and 11 lay on average 0.57 eV over the RPA's, HSE06's 0.36 over, DD-PBE0's 0.04 under and HISS's 0.06 over (19, 12, 1 and 2% of G₀W₀'s gap). The correction for images puts its whole charge at the H, which by a model of two point charges lowers its level by about 0.02 eV.", "hops": "At 34 sites r²SCAN's search was repeated with twice the effort and another seed. Of their 50 lowest barriers, 37 stayed within 0.05 eV. The rest moved by a median of 24%, and three several-fold, mostly as the defect began in another form. At the full cutoff and with opposite finite differences, 12 hops' r²SCAN prefactors moved by 0.08 of a decade (root mean square; 20%), but the harmonic approximation itself wasn't tested. Converged again in cells eight times as large, in r²SCAN at the lower cutoff, 61 barriers moved by 0.10 eV (root mean square; 12% of their mean), and most where the defect rearranges the film widely. Nine more had saddles whose filled level lay over r²SCAN's conduction edge or within 0.3 eV of it, and at least four of those ionised. Even with their electrons kept at the defect, the nine fell by 25% on average (17% in HSE06 at those structures), and two by over 75%. At the same structures, 31 r²SCAN barriers differed in VASP by 0.05 eV (root mean square; 6%). Against the RPA at the same structures, 36 barriers of defects with H were on average 12% lower in r²SCAN, and 7 to 8% in HSE06 and DD-PBE0, while HISS's scattered by 12%. For 24 of bare vacancies, the root mean square difference was 5% in HSE06 and DD-PBE0, 10% in r²SCAN and 14% in HISS. "}, "lab_check": {"levels": "We found no measured thermodynamic level or formation energy of this defect in an amorphous film, so those and their trends with composition are unchecked. r²SCAN and HSE06 make H a shallow donor in crystalline ZnO, In₂O₃ and β-Ga₂O₃, as H or muonium is observed to be, while DD-PBE0 and HISS put its (+1/−1) level 0.3 eV under β-Ga₂O₃'s conduction edge. In dense amorphous InGaZnO₄ each method makes the lowest H⁺ stabler than the lowest H⁻ up to the conduction edge, in all eight cells, and in HSE06 no neutral atom was stable at any of 58 sites, as measured carriers and muons imply. A hydroxyl beside two trapped electrons, which was searched after that check, is stabler than the cell's lowest H⁺ at the edge in one of them in DD-PBE0 and HISS, and in none in r²SCAN or HSE06. With no bar set, H⁻'s filled level there (at the 50 or so sites where it stood out from the valence band) was on average 27% shallower in HSE06 than a measured state that grows with H but may be OH's, and 3 to 6% deeper in HISS and DD-PBE0. Five of hydrogen's harmonic wavenumbers in crystalline ZnO and In₂O₃ were 5.3% from measured ones in r²SCAN (root mean square, with the stretches' anharmonicity taken out), which just misses our bar of 5%. HSE06's gap of amorphous InGaZnO₄ is 21% under measured ones, and DD-PBE0's and HISS's are 8 to 9% over.", "hops": "We found no measurement of single hops in a film, or of H⁻'s, so only H⁺'s long-range diffusion was tested. For H⁺ in crystalline In₂O₃, HSE06's diffusivity at 450 °C was 6 times the measured one, within our bar of 30 times, but its activation energy was 44% (0.21 eV) too high, which misses our bar of 25%. In amorphous InGaZnO₄, HSE06's diffusivity (a geometric mean of eight cells) was off from four measured ones by a factor of 12 (from the logarithms' root mean square), within the bar of 30, being about 12 times too low at 100 °C and 19 times too high at 400. Its activation energy was 54% (0.44 eV) over the slope through those four, which misses the bar of 25%, and the other methods' were 46 to 68% over. The search was widened after the first comparison, in which HSE06 had a factor of 14 and 61%. The four are from one study, by way of a later paper's figure, of films rich in H whose ratio we took to be 1:1:1, and don't lie on one line: deuterium's slope up to 200 °C is 0.89 eV, and H's from 300 °C is 1.29. In crystalline ZnO, where we set no bar as measured slopes disagree, HSE06's diffusivity at 300 °C was about 85 times two measured ones, which traps may lower. Models of films' anneals and transistors' drift that were built on like calculations have missed their tests against measurements."}, "density_g/cm³": 5.66, "sites": "32 in 8 cells, each chosen at random, apart from its cell's others", "of_which_are_in_a_lower_form_of_their_cell,_to_which_the_defect_led,_and_needn't_be_typical": 2, "mean_gap_eV": {"r²SCAN": 1.59, "HSE06": 2.73, "DD-PBE0": 3.8, "HISS": 3.67, "HSE06, relaxed": 2.79}, "sites_that_trap_no_further_electrons_in_r²SCAN,_which_alone_searched_them": 0, "other_sites_by_their_stable_charge_at_the_conduction_edge,_before_any_hop": {"r²SCAN": {"+1": 32}, "HSE06": {"+1": 30, "−1": 2}, "DD-PBE0": {"+1": 18, "−1": 14}, "HISS": {"+1": 27, "−1": 5}, "HSE06, relaxed": {"+1": 30, "−1": 2}}, "sites_whose_lowest_way_out_found_in_r²SCAN_is_to_ionise,_by_charge": {"−1": 4}, "the level (+1/−1) from the conduction edge, in eV": {"sites": 32, "mean": {"r²SCAN": 0.7, "HSE06": 0.5, "DD-PBE0": 0.07, "HISS": 0.19, "HSE06, relaxed": 0.46}, "standard_deviation": {"r²SCAN": 0.22, "HSE06": 0.24, "DD-PBE0": 0.24, "HISS": 0.25, "HSE06, relaxed": 0.24}, "least": {"r²SCAN": 0.2, "HSE06": -0.06, "DD-PBE0": -0.5, "HISS": -0.37, "HSE06, relaxed": -0.09}, "most": {"r²SCAN": 1.09, "HSE06": 0.98, "DD-PBE0": 0.57, "HISS": 0.69, "HSE06, relaxed": 0.94}, "note": "At 8 of those 32 sites it rests on a form that is shallow in r²SCAN, with a filled level over the conduction edge or within 0.3 eV of it, and half or more of such forms ionised in a larger cell."}, "the level (+1/−1) from the conduction edge once each charge has made the most downhill of its lowest few hops, if any, in eV": {"sites": 32, "mean": {"r²SCAN": 0.71, "HSE06": 0.51, "DD-PBE0": 0.08, "HISS": 0.2, "HSE06, relaxed": 0.47}, "standard_deviation": {"r²SCAN": 0.22, "HSE06": 0.24, "DD-PBE0": 0.25, "HISS": 0.26, "HSE06, relaxed": 0.24}, "least": {"r²SCAN": 0.2, "HSE06": -0.06, "DD-PBE0": -0.5, "HISS": -0.37, "HSE06, relaxed": -0.09}, "most": {"r²SCAN": 1.09, "HSE06": 0.98, "DD-PBE0": 0.6, "HISS": 0.8, "HSE06, relaxed": 0.94}, "note": "At 8 of those 32 sites it rests on a form that is shallow in r²SCAN, with a filled level over the conduction edge or within 0.3 eV of it, and half or more of such forms ionised in a larger cell."}, "the formation energy at charge +1, in eV": {"sites": 30, "mean": {"r²SCAN": -0.69, "HSE06": -0.49, "DD-PBE0": -0.06, "HISS": -0.16, "HSE06, relaxed": -0.46}, "standard_deviation": {"r²SCAN": 0.25, "HSE06": 0.26, "DD-PBE0": 0.27, "HISS": 0.3, "HSE06, relaxed": 0.25}, "least": {"r²SCAN": -1.27, "HSE06": -1.09, "DD-PBE0": -0.69, "HISS": -0.9, "HSE06, relaxed": -1.03}, "most": {"r²SCAN": -0.31, "HSE06": -0.1, "DD-PBE0": 0.35, "HISS": 0.29, "HSE06, relaxed": -0.06}, "HSE06's_mean_by_the_metals": {"Ga2": "-0.55 at 6 sites", "GaZn": "-0.36 at 5 sites", "In2Zn": "-0.54 at 3 sites", "InGa": "-0.56 at 5 sites", "InGaZn": "-0.20 at 3 sites"}}, "the formation energy at charge −1, in eV": {"sites": 32, "mean": {"r²SCAN": 0.69, "HSE06": 0.49, "DD-PBE0": 0.06, "HISS": 0.21, "HSE06, relaxed": 0.45}, "standard_deviation": {"r²SCAN": 0.37, "HSE06": 0.39, "DD-PBE0": 0.4, "HISS": 0.42, "HSE06, relaxed": 0.39}, "least": {"r²SCAN": 0.03, "HSE06": -0.24, "DD-PBE0": -0.67, "HISS": -0.58, "HSE06, relaxed": -0.27}, "most": {"r²SCAN": 1.23, "HSE06": 1.1, "DD-PBE0": 0.7, "HISS": 0.96, "HSE06, relaxed": 1.05}, "note": "At 8 of those 32 sites it rests on a form that is shallow in r²SCAN, with a filled level over the conduction edge or within 0.3 eV of it, and half or more of such forms ionised in a larger cell."}, "the highest filled Kohn–Sham level with over 8% on H, where that is near or over the valence edge, at charge −1, from the conduction edge, in eV": {"sites": 22, "mean": {"r²SCAN": -1.35, "HSE06": -2.31, "DD-PBE0": -3.34, "HISS": -3.14, "HSE06, relaxed": -2.35}, "standard_deviation": {"r²SCAN": 0.15, "HSE06": 0.17, "DD-PBE0": 0.18, "HISS": 0.19, "HSE06, relaxed": 0.17}, "least": {"r²SCAN": -1.58, "HSE06": -2.54, "DD-PBE0": -3.58, "HISS": -3.39, "HSE06, relaxed": -2.59}, "most": {"r²SCAN": -0.91, "HSE06": -1.83, "DD-PBE0": -2.84, "HISS": -2.6, "HSE06, relaxed": -1.91}, "HSE06's_mean_by_the_metals": {"Ga": "-2.34 at 4 sites", "GaZn": "-2.35 at 10 sites", "InZn": "-2.27 at 4 sites"}, "note": "It leaves out any site whose level is buried in the valence band in one of these methods, and so may be too shallow."}, "the trapped electrons' Kohn–Sham level, where it's the highest filled one, at charge −1, from the conduction edge, in eV": {"sites": 30, "mean": {"r²SCAN": -0.54, "HSE06": -1.16, "DD-PBE0": -2.09, "HISS": -1.69, "HSE06, relaxed": -1.24}, "standard_deviation": {"r²SCAN": 0.41, "HSE06": 0.51, "DD-PBE0": 0.54, "HISS": 0.6, "HSE06, relaxed": 0.45}, "least": {"r²SCAN": -1.45, "HSE06": -2.25, "DD-PBE0": -3.24, "HISS": -2.96, "HSE06, relaxed": -2.25}, "most": {"r²SCAN": 0.13, "HSE06": -0.3, "DD-PBE0": -1.16, "HISS": -0.64, "HSE06, relaxed": -0.49}, "note": "It leaves out any site whose level is buried in the valence band in one of these methods, and so may be too shallow. At 11 of those 30 sites it rests on a form that is shallow in r²SCAN, with a filled level over the conduction edge or within 0.3 eV of it, and half or more of such forms ionised in a larger cell."}, "the level (+1/−1) from the conduction edge with H⁻ alone at −1, in eV": {"sites": 31, "mean": {"r²SCAN": 0.84, "HSE06": 0.67, "DD-PBE0": 0.22, "HISS": 0.31, "HSE06, relaxed": 0.63}, "standard_deviation": {"r²SCAN": 0.24, "HSE06": 0.25, "DD-PBE0": 0.25, "HISS": 0.27, "HSE06, relaxed": 0.25}, "least": {"r²SCAN": 0.23, "HSE06": 0.03, "DD-PBE0": -0.43, "HISS": -0.37, "HSE06, relaxed": -0.01}, "most": {"r²SCAN": 1.21, "HSE06": 1.04, "DD-PBE0": 0.61, "HISS": 0.77, "HSE06, relaxed": 1.01}}, "the formation energy at charge −1 with H⁻ alone, in eV": {"sites": 31, "mean": {"r²SCAN": 0.99, "HSE06": 0.84, "DD-PBE0": 0.38, "HISS": 0.47, "HSE06, relaxed": 0.8}, "standard_deviation": {"r²SCAN": 0.37, "HSE06": 0.38, "DD-PBE0": 0.38, "HISS": 0.42, "HSE06, relaxed": 0.37}, "least": {"r²SCAN": 0.08, "HSE06": -0.07, "DD-PBE0": -0.53, "HISS": -0.55, "HSE06, relaxed": -0.11}, "most": {"r²SCAN": 1.63, "HSE06": 1.54, "DD-PBE0": 1.1, "HISS": 1.26, "HSE06, relaxed": 1.49}, "HSE06's_mean_by_the_metals": {"Ga": "0.64 at 7 sites", "GaZn": "0.98 at 11 sites", "In": "0.76 at 3 sites", "InGa": "0.70 at 3 sites", "InZn": "1.15 at 4 sites"}}, "the energy at charge −1 of the hydroxyl beside trapped electrons, over H⁻'s, in eV": {"sites": 32, "mean": {"r²SCAN": -0.27, "HSE06": -0.32, "DD-PBE0": -0.28, "HISS": -0.17, "HSE06, relaxed": -0.32}, "standard_deviation": {"r²SCAN": 0.3, "HSE06": 0.32, "DD-PBE0": 0.34, "HISS": 0.41, "HSE06, relaxed": 0.32}, "least": {"r²SCAN": -0.91, "HSE06": -1.09, "DD-PBE0": -1.09, "HISS": -1.08, "HSE06, relaxed": -1.08}, "most": {"r²SCAN": 0.31, "HSE06": 0.26, "DD-PBE0": 0.27, "HISS": 0.45, "HSE06, relaxed": 0.26}, "note": "At 11 of those 32 sites it rests on a form that is shallow in r²SCAN, with a filled level over the conduction edge or within 0.3 eV of it, and half or more of such forms ionised in a larger cell."}, "the barrier of the lowest hop found at charge +1 (the proton moves to another O), in eV": {"sites": 29, "mean": {"r²SCAN": 0.72, "HSE06": 0.74, "DD-PBE0": 0.75, "HISS": 0.8, "HSE06, relaxed": 0.74}, "standard_deviation": {"r²SCAN": 0.24, "HSE06": 0.24, "DD-PBE0": 0.25, "HISS": 0.28, "HSE06, relaxed": 0.24}, "least": {"r²SCAN": 0.26, "HSE06": 0.31, "DD-PBE0": 0.3, "HISS": 0.22, "HSE06, relaxed": 0.31}, "most": {"r²SCAN": 1.16, "HSE06": 1.2, "DD-PBE0": 1.22, "HISS": 1.32, "HSE06, relaxed": 1.2}, "HSE06's_mean_by_the_metals": {"Ga2": "0.89 at 6 sites", "GaZn": "0.66 at 5 sites", "In2Zn": "0.68 at 3 sites", "InGa": "0.75 at 5 sites"}}, "log10 of the rate per second of the lowest hop found at charge +1 (the proton moves to another O), at 100 °C": {"sites": 29, "mean": {"r²SCAN": 4.3, "HSE06": 4.1, "DD-PBE0": 3.9, "HISS": 3.2, "HSE06, relaxed": 4.1}, "standard_deviation": {"r²SCAN": 3.3, "HSE06": 3.2, "DD-PBE0": 3.2, "HISS": 3.6, "HSE06, relaxed": 3.2}}, "log10 of the rate per second of the lowest hop found at charge +1 (the proton moves to another O), at 250 °C": {"sites": 29, "mean": {"r²SCAN": 6.8, "HSE06": 6.6, "DD-PBE0": 6.5, "HISS": 6.0, "HSE06, relaxed": 6.6}, "standard_deviation": {"r²SCAN": 2.4, "HSE06": 2.3, "DD-PBE0": 2.3, "HISS": 2.5, "HSE06, relaxed": 2.3}}, "log10 of the rate per second of the lowest hop found at charge +1 (the proton moves to another O), at 400 °C": {"sites": 29, "mean": {"r²SCAN": 8.1, "HSE06": 8.0, "DD-PBE0": 7.9, "HISS": 7.6, "HSE06, relaxed": 8.0}, "standard_deviation": {"r²SCAN": 1.9, "HSE06": 1.8, "DD-PBE0": 1.8, "HISS": 2.0, "HSE06, relaxed": 1.8}, "note": "At 1 of the 32 sites the hop is too fast for the theory in some method, and the mean takes its formula's rate all the same, up to kT/h."}, "the barrier of the lowest hop found at charge −1 (H moves among the metals), in eV": {"sites": 27, "mean": {"r²SCAN": 0.84, "HSE06": 0.86, "DD-PBE0": 0.88, "HISS": 0.94, "HSE06, relaxed": 0.86}, "standard_deviation": {"r²SCAN": 0.42, "HSE06": 0.44, "DD-PBE0": 0.45, "HISS": 0.52, "HSE06, relaxed": 0.44}, "least": {"r²SCAN": 0.25, "HSE06": 0.22, "DD-PBE0": 0.21, "HISS": 0.22, "HSE06, relaxed": 0.24}, "most": {"r²SCAN": 1.81, "HSE06": 1.88, "DD-PBE0": 1.9, "HISS": 2.05, "HSE06, relaxed": 1.88}, "HSE06's_mean_by_the_metals": {"Ga": "1.21 at 7 sites", "GaZn": "0.76 at 8 sites", "In": "0.76 at 3 sites", "InZn": "0.71 at 4 sites"}, "note": "In r²SCAN the defect would probably ionise first at 2 of them."}, "log10 of the rate per second of the lowest hop found at charge −1 (H moves among the metals), at 100 °C": {"sites": 28, "mean": {"r²SCAN": 2.0, "HSE06": 1.7, "DD-PBE0": 1.5, "HISS": 0.6, "HSE06, relaxed": 1.7}, "standard_deviation": {"r²SCAN": 5.4, "HSE06": 5.7, "DD-PBE0": 5.8, "HISS": 6.6, "HSE06, relaxed": 5.7}}, "log10 of the rate per second of the lowest hop found at charge −1 (H moves among the metals), at 250 °C": {"sites": 28, "mean": {"r²SCAN": 5.1, "HSE06": 5.0, "DD-PBE0": 4.8, "HISS": 4.2, "HSE06, relaxed": 5.0}, "standard_deviation": {"r²SCAN": 3.9, "HSE06": 4.0, "DD-PBE0": 4.1, "HISS": 4.6, "HSE06, relaxed": 4.0}}, "log10 of the rate per second of the lowest hop found at charge −1 (H moves among the metals), at 400 °C": {"sites": 28, "mean": {"r²SCAN": 6.9, "HSE06": 6.8, "DD-PBE0": 6.6, "HISS": 6.2, "HSE06, relaxed": 6.8}, "standard_deviation": {"r²SCAN": 3.0, "HSE06": 3.1, "DD-PBE0": 3.2, "HISS": 3.6, "HSE06, relaxed": 3.1}}, "the barrier of the lowest hop found at charge −1 (from H on metal to a hydroxyl), in eV": {"sites": 14, "mean": {"HSE06": 1.19, "DD-PBE0": 1.24, "HISS": 1.38, "HSE06, relaxed": 1.19}, "standard_deviation": {"HSE06": 0.34, "DD-PBE0": 0.34, "HISS": 0.37, "HSE06, relaxed": 0.33}, "least": {"HSE06": 0.84, "DD-PBE0": 0.89, "HISS": 0.92, "HSE06, relaxed": 0.85}, "most": {"HSE06": 2.08, "DD-PBE0": 2.14, "HISS": 2.3, "HSE06, relaxed": 2.07}, "HSE06's_mean_by_the_metals": {"Ga": "1.36 at 3 sites", "InGa": "0.93 at 3 sites"}, "note": "In r²SCAN the defect would probably ionise first at 1 of them, and the hop is shallow at 5 of them, where a larger cell would probably lower its barrier."}, "log10 of the rate per second of the lowest hop found at charge −1 (from H on metal to a hydroxyl), at 100 °C": {"sites": 14, "mean": {"HSE06": -1.8, "DD-PBE0": -2.4, "HISS": -4.2, "HSE06, relaxed": -1.8}, "standard_deviation": {"HSE06": 4.5, "DD-PBE0": 4.6, "HISS": 4.8, "HSE06, relaxed": 4.5}}, "log10 of the rate per second of the lowest hop found at charge −1 (from H on metal to a hydroxyl), at 250 °C": {"sites": 14, "mean": {"HSE06": 2.5, "DD-PBE0": 2.0, "HISS": 0.7, "HSE06, relaxed": 2.5}, "standard_deviation": {"HSE06": 3.2, "DD-PBE0": 3.3, "HISS": 3.5, "HSE06, relaxed": 3.2}}, "log10 of the rate per second of the lowest hop found at charge −1 (from H on metal to a hydroxyl), at 400 °C": {"sites": 14, "mean": {"HSE06": 4.9, "DD-PBE0": 4.5, "HISS": 3.5, "HSE06, relaxed": 4.9}, "standard_deviation": {"HSE06": 2.5, "DD-PBE0": 2.6, "HISS": 2.7, "HSE06, relaxed": 2.5}}}